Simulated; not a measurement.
{"formula": "Tl4Sc3PaTe8", "space_group": "R-3m", "property": "magnetic ground state among collinear orders", "method": {"name": "r²SCAN+rVV10", "program": "dft", "known_error": "On compounds of Ce, Yb and the actinides in our tests, it told rightly whether a magnet has a net moment or is an antiferromagnet in 29 of 41, and gave moments to 30 of 43 that have no magnetic order. Its competing phases and elements may have used any of our builds. Put on one zero, their energies agreed within 0.13 meV per atom in nine of ten, but about one magnetic run in fifty ended in another state."}, "notes": ["The moments are spins alone, and a site's is that within a sphere whose radius is about 0.4 of its atom's shortest bond.", "The values with spin–orbit coupling rest on a further run, with no atom moved and the spins started along c. All the others leave it out.", "Few compounds of Pa have been made, so a missing competing phase is likelier than usual.", "A partly filled 5f shell has several states in r²SCAN, and a calculation can end in one that is up to 0.1 eV per atom above the lowest, with another gap and another ranking of the magnetic orders. In our tests, r²SCAN's volumes for metals with moments on uranium, plutonium or americium ran from 6% too small to 15% too large.", "DFT can miss strong correlation in the 5f bands of protactinium, so the real states at the Fermi level may be quite different.", "r²SCAN+rVV10 can give a metal moments that are too large, or that the real one lacks, and can choose the wrong order."], "caution": "Some of these results are doubtful; see the notes after them.", "structure": {"cell": {"a": 8.532, "c": 24.425}, "sites": [["Tl", "3a", 0, 0, 0], ["Tl", "9e", 0.5, 0, 0], ["Sc", "9d", 0.5, 0, 0.5], ["Pa", "3b", 0, 0, 0.5], ["Te", "6c", 0, 0, 0.2341], ["Te", "18h", 0.1605, 0.8395, 0.0962]], "relaxed_in": "r²SCAN+rVV10", "starting_structure": "a calculated one from the Alexandria database"}, "values": {"magnetic_order": "antiferromagnetic", "kind_of_order_is_decided_in_this_method": false, "net_moment_μB_per_formula_unit": 0.0, "site_moments_μB": {"Sc": [0.17, -0.17, 0.11, -0.11], "Pa": [1.25, -1.25]}, "with_spin_orbit": {"sizes_of_spin_moments_μB": {"Sc": 0.14, "Pa": 1.08}}, "without_it_on_the_same_k_points": {"sizes_of_spin_moments_μB": {"Sc": 0.13, "Pa": 1.24}}, "list_of_orders": [{"order": "the ground state's order (spins opposed in none of the Pa–Pa pairs at 8.50 Å, none at 8.55 Å and all at 9.50 Å)", "energy_meV_per_magnetic_atom": -0.7}, {"order": "parallel spins", "energy_meV_per_magnetic_atom": 0}, {"order": "spins opposed in all of the Pa–Pa pairs at 8.50 Å, half at 8.55 Å and half at 9.50 Å", "energy_meV_per_magnetic_atom": 24}, {"order": "spins opposed in none of the Pa–Pa pairs at 8.50 Å, all at 8.55 Å and none at 9.50 Å", "energy_meV_per_magnetic_atom": 27}]}, "ground_state": {"method": "r²SCAN+rVV10", "program": "dft", "energy_above_hull_meV_per_atom": 27}, "notes_on_the_results": {"notes": ["By their coarse meshes of k-points, the list's energies can be several meV off.", "The moments on protactinium are the spins alone, without the orbital moment, which opposes the spin and is usually as large or larger. The real moments on protactinium, and their order, may be quite different, and in many such metals they vanish.", "The magnetic order is undecided, since the lowest states are too close to rank with confidence. One of them has a net moment of 2.0 μB per formula unit, and the values are for another. Spins are parallel out to 8.53 Å, and opposed in all of the Pa–Pa pairs at 9.52 Å and in all at 12.78 Å. The spins form alternating (001) layers, 8.1 Å apart. With its spins parallel, the net moment is 2.00 μB per formula unit, which counts the spin outside the spheres too.", "This is the lowest state found from 13 collinear starts. The list's distances and energies, per Pa, are from rougher runs with fewer k-points, on one structure close to the final one. With the two compared states relaxed and with the full k-points, this state lies 0.5 meV per Pa below parallel spins. The list leaves out further states, from +29 up.", "The starting structure's symmetry leaves electrons in a partly filled degenerate level, so strains that split it were tried too, and led to this state. Parallel spins weren't found with the same distortion, so the small difference between the two may hold more than a coupling of the spins.", "Spin–orbit coupling, which the search of orders leaves out, splits an f shell's levels by itself, so the real crystal may gain nothing by distorting.", "A distortion to a lower symmetry strains the crystal by up to 0.4%, which is averaged out in the structure that is given.", "Spin–orbit coupling takes the ground state's density of states at the Fermi level from 0.22 to 0.31 per eV per atom."]}}